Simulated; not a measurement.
{"property": "core-level binding energies and their shifts (XPS)", "surface": "amorphous HfO₂ with 6.7 OH per nm²", "species": "CH3F (fluoromethane), adsorbed whole. Its F is bonded to 1 Hf of the surface.", "structure_from": "r²SCAN+rVV10 in our DFT code relaxed it, after a search with a learned potential. It's the lowest structure found in which the adsorbate stays whole, and its reactions, which may lead lower, weren't searched for. In that functional it lies at -0.64 eV from the clean slab and the free adsorbate.", "series": ["Core levels after adsorption of the fluoromethanes on amorphous HfO₂ with 6.7 OH per nm², changing the number of F", "Core levels after adsorption of compounds of C on amorphous HfO₂ with 6.7 OH per nm², changing the ligands", "Core levels after adsorption of CH3F on hydroxylated amorphous oxides, changing the oxide"], "slab": "The slab was cut from a glass that the learned potential PET-MAD-S 1.6 quenched from the melt, and that r²SCAN+rVV10 relaxed to zero stress. Its lower part is held, and carries three split water molecules. That potential placed the water, and annealed the slab, and r²SCAN+rVV10 then chose among several forms. Here its cell has 63 O, 28 Hf, 17 H, C and F in all, on 1.19 nm², which makes 0.84 of the added species per nm². This is one patch of 1.2 nm² of one glass, whose sites differ from each other and from other patches'.", "definition": "A binding energy is the energy that takes one electron out of that atom's core shell, with the other electrons relaxed and the nuclei held, as in the main line of an X-ray photoelectron spectrum (XPS). It counts from the clean face's vacuum level, with the substrate's own lines held where they are on the clean face, as spectra are aligned in practice. A measured spectrum counts from the sample's Fermi level, and so lies several eV lower, so it's the distances between the lines here, the substrate's included, that compare with one. A shift is this line less the other, so that a positive one is a higher binding energy. Its initial-state part is the change in the depth of the shell's Kohn–Sham level without a hole, and its final-state part is the rest, which is negative where the hole is better screened. Satellites, multiplets and vibrations are left out.", "method": "Plane-wave PAW DFT in VASP 6.6.1, in r²SCAN, HSE06 and PBEsol, all on that one structure, with a cutoff of 450 eV, real-space projectors, Gaussian smearing of 0.05 eV, the Γ point, and the Coulomb kernel cut off across the vacuum. The PAW files are O, Hf_sv_GW, H, C and F. Each energy is the difference of two self-consistent total energies, with and without the hole (ΔSCF). The hole is spherical and has no spin, and the rest of the core is frozen. The runs have no spin. The electron leaves the slab. Our own classical correction turns the thin slab, with a hole in every cell, into a thick solid with one hole. It treats the hole as a charge in a layered dielectric (after Komsa and Pasquarello, Phys. Rev. Lett. 110, 095505, 2013), whose permittivity is the slab's own answer to a field in r²SCAN. With a hole the bands' fillings are held, with few or no empty bands, so VASP's warnings of too few bands and of their order are expected. The energy is minimised until a step gains under 3 meV, or for at most 16 steps (twice, if those still gain over 30), in PBEsol from the ground state's orbitals, and then in each other functional from the last one's. That aims at the state which grows out of the ground state, though where the hole pulls an empty level down, electrons can drift into it. Charges are Bader's, from critic2, and count the hole's own. They're only a rough guide to a shift, since a hole makes its atom's basin swell, and the border between two atoms of one element moves easily. So a species' gain of Bader electrons overstates what the hole draws from the slab, most of all where its atom is bonded to the surface. A bond here is a distance within about 0.4 Å of the sum of two covalent radii.", "scale": "The calculation gives only differences, so each functional is made to match one measured line of each element, which no shift depends on: F 1s at 694.31 eV in HF gas (as given by Beach, 1985); C 1s at 290.84 eV in CH4 gas (as given by Wang and Chong, 2025); Hf 4f7/2 at 14.2 eV from the Fermi level in hafnium (as given by the X-Ray Data Booklet), with HSE06 made to match r²SCAN on HfCl4 gas instead; O 1s at 539.9 eV in H2O gas (as given by Ozaki et al., 2016). ", "known_errors": "Our lab check was on OH, water and small molecules on oxides, half of them on TiO₂. r²SCAN missed 14 measured shifts between two lines of one element in one sample by 0.30 eV on average, or 11% of their mean size (HSE06 by 0.31 eV and PBEsol by 0.29 eV), and by 1.1 at most, and had the right sign in 14 of the 14 of 0.2 eV or more. It missed 4 distances between lines of unlike elements by 0.34 eV on average, or 0.16% (HSE06 by 0.26 eV and PBEsol by 0.53 eV), and by 0.5 at most. That met our own marks. It had no case like this one, with such a species on this sort of substrate, so these values' errors may be larger. A transition metal's own line in a compound is less sure: r²SCAN missed 6 measured shifts of Ti, Cr, Fe and Co between gases by 0.45 eV on average, or 18% (HSE06 by 0.30 eV). The scale of Hf is set in a metallic crystal, and carries over to other materials less well. On such scales r²SCAN's binding energies of gases were off from measurements by -0.1 to +0.1 eV for Sn, -1.2 to -0.3 eV for Ti, -1.1 to -0.3 eV for Cr, +0.3 to +0.4 eV for Fe and +0.2 to +0.9 eV for Co (at most 0.3%), and no other element was tested. A distance between such a line and another element's has that error too, and shifts between like compounds should be surer. On the molecules by which we chose the PAW files, r²SCAN's shifts differed on average from those of all-electron PySCF, whose whole core relaxes, by 0.03 eV for F (3%; 8 molecules; 0.01 eV in the final-state part alone), 0.05 eV for C (1%; 10 molecules; 0.03 eV in the final-state part alone), 0.04 eV for Hf (2%; 3 molecules; 0.25 eV in the final-state part alone) and 0.03 eV for O (2%; 8 molecules; 0.05 eV in the final-state part alone). In tests on a few insulators and semiconductors, a line moved by 0.03 eV on average and 0.16 at most with the holes twice as far apart, at the same coverage (21 holes, in PBEsol); by 0.03 eV on average and 0.10 at most with a thicker slab (9 holes, in PBEsol); by 0.01 eV on average and 0.08 at most with a finer k-mesh (15 holes, in PBEsol); by 0.03 eV on average and 0.13 at most with a cutoff of 600 eV and exact projectors (9 holes, in r²SCAN). Between our thin slabs of one compound, the distance of the substrate's own lines from each other varies by up to about 0.4 eV (0.7 in SrTiO₃). No shift of a surface species from a free molecule was checked against measurements, and such a one also has the error of the face's vacuum level. The lines are for this coverage, and include the field of the species in the other cells. In three PBEsol tests outside metals, a quarter of the coverage moved a line by 0.14 to 0.37 eV, or 14 to 27% of the species' change to the vacuum level. A line also depends on its structure: bonds 0.02 Å shorter moved one molecule's Hf 4f by 0.22 eV.", "substrate": {"about": "Its own lines are of a hole on one atom near the clean slab's middle, which is only 6 Å under its outermost atoms, moved by their initial-state shifts to the mean of that element's atoms there.", "binding_energy_eV": {"Hf 4f7/2": {"r²SCAN": 20.53, "HSE06": 20.5, "PBEsol": 20.19}, "O 1s": {"r²SCAN": 534.35, "HSE06": 534.35, "PBEsol": 534.51}}, "standard_deviation_of_those_atoms'_levels_in_r²SCAN_eV": {"Hf": 0.2, "O": 0.3}, "electronic_permittivity_in_the_slab's_middle_in_r²SCAN": 4.4, "change_of_the_vacuum_level_from_the_clean_face's_in_r²SCAN_eV": -0.19}, "lines": [{"line": "F 1s", "atom": "F1", "which_is": "F in CH3F, bonded to C, and to Hf of the surface", "atoms_like_it_with_itself": 1, "bond_lengths_ang": {"C": [1.42], "surface Hf": [2.42]}, "height_over_the_clean_face's_outermost_heavy_atom_ang": -1.3, "binding_energy_eV": {"r²SCAN": 692.27, "HSE06": 692.25, "PBEsol": 692.21}, "shifts": [{"from": "free CH3F's F bonded to C", "eV": {"r²SCAN": -0.58, "HSE06": -0.57, "PBEsol": -0.75}, "initial-state_part_in_r²SCAN_eV": 1.31, "final-state_part_in_r²SCAN_eV": -1.89}], "in_r²SCAN": {"bader_charge_without_and_with_the_hole_e": [-0.68, 0.04], "species'_gain_of_bader_electrons_with_the_hole": 0.12, "correction_for_the_hole's_images_already_included_eV": 2.61}}, {"line": "C 1s", "atom": "C2", "which_is": "C in CH3F, bonded to 3 H and F", "atoms_like_it_with_itself": 1, "bond_lengths_ang": {"H": [1.09, 1.09, 1.09], "F": [1.42]}, "height_over_the_clean_face's_outermost_heavy_atom_ang": -1.1, "doubt": "Its energy was slow to settle, probably as electrons drifted into a level that the hole pulls down. So every functional's value may include some or all of that transfer, and a measured line may be split, or lie higher. ", "binding_energy_eV": {"r²SCAN": 292.47, "HSE06": 292.57, "PBEsol": 292.23}, "shifts": [{"from": "free CH3F's C bonded to 3 H and F", "eV": {"r²SCAN": -1.13, "HSE06": -1.06, "PBEsol": -1.31}, "initial-state_part_in_r²SCAN_eV": 0.53, "final-state_part_in_r²SCAN_eV": -1.66}], "in_r²SCAN": {"bader_charge_without_and_with_the_hole_e": [0.48, -0.51], "species'_gain_of_bader_electrons_with_the_hole": 0.15, "correction_for_the_hole's_images_already_included_eV": 2.62}}, {"line": "Hf 4f7/2", "atom": "Hf3", "which_is": "surface Hf bonded to 6 O, and to F of the species", "atoms_like_it_with_itself": 1, "bond_lengths_ang": {"O": [1.98, 2.07, 2.08, 2.1, 2.21, 2.24], "species F": [2.42]}, "height_over_the_clean_face's_outermost_heavy_atom_ang": -3.3, "binding_energy_eV": {"r²SCAN": 20.85, "HSE06": 20.84, "PBEsol": 20.5}, "shifts": [{"from": "the substrate's own line", "eV": {"r²SCAN": 0.32, "HSE06": 0.35, "PBEsol": 0.31}, "initial-state_part_in_r²SCAN_eV": 0.21, "final-state_part_in_r²SCAN_eV": 0.11}], "in_r²SCAN": {"bader_charge_without_and_with_the_hole_e": [2.63, 2.78], "correction_for_the_hole's_images_already_included_eV": 2.34}}], "agreement_of_the_functionals": {"shifts_whose_sign_they_agree_on": 3, "shifts_whose_sign_they_disagree_on": 0, "their_mean_span": "0.15 eV, or 22% of the shifts' mean size"}, "clean_face's_top_atoms'_binding_energies_in_r²SCAN_eV": ["Hf bonded to 6 O, 3.3 Å deep: 20.79", "Hf bonded to 7 O, 3.3 Å deep: 20.74"], "structure": {"about": "In Å, with z along the outward normal. The atoms with lines are numbered, and the rest of the species and the slab's nearest atoms follow.", "cell_ang": [[11.045, 0.0, 0.0], [-0.301, 10.819, 0.0], [0.0, 0.0, 23.0]], "atoms": ["F1 0.00 0.00 0.00", "C2 1.09 0.90 0.12", "Hf3 -0.63 -1.18 -2.02", "H 1.14 1.19 1.16", "H 0.86 1.75 -0.52", "H 1.99 0.37 -0.20", "O -1.56 -1.67 -3.70", "O 0.30 0.40 -2.96", "O 1.39 -1.62 -1.84", "O -2.13 -1.53 -0.58", "O -2.01 0.55 -2.13", "O -0.31 -3.37 -2.37", "H -2.23 -2.47 -0.33", "O -0.27 3.37 -2.41", "O 4.04 -0.09 -2.14", "O 2.41 1.84 -3.01", "Hf 1.67 3.84 -2.66", "Hf 2.23 -0.26 -3.25", "O 3.22 3.73 -1.41", "Hf -0.87 -3.42 -4.47", "Hf -3.63 -0.01 -1.14", "H 4.16 2.89 0.38", "Hf -1.08 1.80 -3.61", "O 4.81 2.27 0.02", "Hf 4.35 2.01 -2.07", "Hf 1.90 -3.54 -2.48", "O 1.41 -1.15 -4.97", "O -4.16 -1.13 -2.71"]}, "run_times": ["the ground state of a slab in VASP, in PBEsol and then r²SCAN and then HSE06, with its answer to a field (110 atoms): 2,146 s on 16 vCPUs (AMD EPYC).", "a core hole of a slab in VASP, in PBEsol and then r²SCAN and then HSE06, 3 runs (110 atoms): 1,203 to 1,608 s each on 16 vCPUs (AMD EPYC, Intel Xeon)."]}